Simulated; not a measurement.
{"formula": "Ca2MgAu2", "space_group": "C2/m", "property": "orbital make-up of the electronic states", "method": {"name": "r²SCAN, with Löwdin's projections of the states", "program": "our DFT code", "known_error": "In our tests on 61 crystals, our DFT code and VASP agreed within 0.05 eV on a centre and 1 point on a share nine times in ten, but another choice of orbitals often changes a share by 10 to 60% of itself, and typically moves a centre by 0.1 eV, or by 0.3 for an early metal's d and 0.7 for a metal's p."}, "notes": ["Our DFT code projects the states on free atoms' orbitals, made orthogonal by Löwdin's method, and our own script averages over energy, so counts and shares are approximate.", "A shell's centre is the mean energy of the middle 80% of its filled states, over all its element's atoms, and its marks are the means around their 10% and 90% points. Its count includes its share of the bonds, so a formally empty shell has one too.", "Energies are from the Fermi level, and states are counted down to −12 eV. A shell may have gaps between its marks, so its centre is a mean and needn't be a level. Weight in a distant band can pull a mark far out, and the centre too.", "Densities of states are of both spins, and are converged to about 5%, except beside narrow peaks and in dips. Those at the Fermi level are averaged over about 0.1 eV, so beside a steep edge they take in its tail.", "The empty d shell of Ca is projected on for the shares, and not for the counts.", "The d shell of Ca is wide enough to take in part of the neighbours' states, so its weight at the Fermi level can be too high.", "These states are calculated without spin–orbit coupling, which would split Au 5d."], "caution": "Some of these results are doubtful; see the notes after them.", "structure": {"cell": {"a": 12.14, "b": 4.29, "c": 10.95, "beta": 119.77}, "sites": [["Ca", "4i", 0.0175, 0, 0.1789], ["Ca", "4i", 0.1797, 0, 0.6037], ["Mg", "4i", 0.2855, 0, 0.1272], ["Au", "4i", 0.3658, 0, 0.9302], ["Au", "4i", 0.4819, 0, 0.6208]], "relaxed_in": "r²SCAN", "starting_structure": "a calculated one from the Alexandria database"}, "values": {"filled_shells": {"Au 5d": {"electrons_per_atom": 9.8, "centre_eV": -4.92, "lower_mark_eV": -5.6, "upper_mark_eV": -4.2}}, "states_at_the_fermi_level_per_eV_per_atom": 0.5, "mean_states_per_eV_per_atom_in_ranges_from_the_fermi_level": {"−1.5 to 0 eV": 0.37, "−0.3 to 0 eV": 0.47, "0 to 0.3 eV": 0.57, "0 to 1.5 eV": 0.66}, "shares_at_the_fermi_level_percent": {"Ca 3d": 37, "Au 5d": 3, "the rest": 59}, "states_at_the_fermi_level_per_eV_per_atom_of_its_element": {"Ca 3d": 0.47, "Au 5d": 0.04}}, "ground_state": {"method": "r²SCAN", "program": "our DFT code", "energy_above_hull_meV_per_atom": 42, "magnetic_order": "none"}, "notes_on_the_results": {"notes": ["Within 1.5 eV of the Fermi level the density of states, per eV and atom and averaged over about 0.1 eV, is highest (0.76) at +1.25 eV. Within 1.5 eV of the Fermi level it is lowest (0.26) at −0.75 eV.", "The rest of the states lies in shells that aren't named, such as most elements' outer s, or in no orbital, as between the atoms. At the Fermi level it is so large that the named shells are a poor description. Most metals' empty p shells aren't projected on, so their neighbours' counts and shares take in part of that weight."]}, "run_times": {"this_property": ["Our DFT code, r²SCAN single point with density of states, 2 runs (10 atoms, 9×9×9 k-mesh, 17×17×17 k-mesh for the density of states): 3.4 to 4.5 min each on 16 vCPUs (Intel Xeon).", "Of these, the runs added for the analysis of the shells (methods run: r²SCAN) used 54 vCPU-minutes.", "Of these, the runs added for the analysis of the Fermi level (methods run: r²SCAN) used 72 vCPU-minutes.", "A calculation may also rest on runs that weren't added for it."]}}